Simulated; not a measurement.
{"series": "Loss of H from M(O)H3 as a radical, in the gas", "what_changes": "the central atom, M", "about": "These values are gathered from the members' own records, and the series may have further members that aren't given here. A pair of members is compared in the methods that have both. The methods disagree on it if two put it in opposite orders, each by more than any stated margin, and it's otherwise too close to tell if one is within that margin. Signs are counted likewise. A percentage is null where the mean size is within the margin. Agreement between methods doesn't show that they're right.", "quantities": [{"quantity": "the reaction's enthalpy at 298 K, in kJ/mol", "methods_and_checks": ["Single points, in Gaussian bases, on PBE0-D3(BJ) structures, with shared vibrational and spin–orbit terms. CCSD(T) is in a triple-zeta basis, with MP2's correction to quadruple zeta. A member may never have been made. The check that follows covers only the members that are marked as within it. On 30 measured transition metals' bond enthalpies (nearly all to F, Cl or methyl, and none of them to Zr or Hf), ωB97M-V is off by a mean of 18 kJ/mol (4.8%), and passes the marks that were set beforehand."], "members": [{"member": "V(O)H3", "note": "CCSD(T) is unsure for V(O)H3, whose T1 diagnostic is 0.041. CCSD(T) is unsure for V(O)H2, whose T1 diagnostic is 0.045.", "ωB97M-V": 201.3, "PBE0-D3(BJ)": 193.8, "r²SCAN-D4": 223.8, "ωB97M(2)": 227.0, "CCSD(T)": 220.3}, {"member": "Nb(O)H3", "ωB97M-V": 286.4, "PBE0-D3(BJ)": 276.3, "r²SCAN-D4": 284.5, "ωB97M(2)": 288.5, "CCSD(T)": 291.9}], "agreement": {"margin": 4.0, "all methods": {"on_each_member's_sign": {"agree": 2, "disagree": 0}, "on_each_pair's_order": {"agree": 1, "disagree": 0}}, "PBE0-D3(BJ) against ωB97M-V": {"on_each_member's_sign": {"agree": 2, "disagree": 0}, "on_each_pair's_order": {"agree": 1, "disagree": 0}, "mean_difference": -8.8, "mean_absolute_difference_as_percent_of_the_mean_size": 3.6, "mean_absolute_difference_in_changes_between_members_as_percent_of_their_mean_size": 3.1}, "r²SCAN-D4 against ωB97M-V": {"on_each_member's_sign": {"agree": 2, "disagree": 0}, "on_each_pair's_order": {"agree": 1, "disagree": 0}, "mean_difference": 10.3, "mean_absolute_difference_as_percent_of_the_mean_size": 5.0, "mean_absolute_difference_in_changes_between_members_as_percent_of_their_mean_size": 28.7}, "ωB97M(2) against ωB97M-V": {"on_each_member's_sign": {"agree": 2, "disagree": 0}, "on_each_pair's_order": {"agree": 1, "disagree": 0}, "mean_difference": 13.9, "mean_absolute_difference_as_percent_of_the_mean_size": 5.7, "mean_absolute_difference_in_changes_between_members_as_percent_of_their_mean_size": 27.7}, "CCSD(T) against ωB97M-V": {"on_each_member's_sign": {"agree": 2, "disagree": 0}, "on_each_pair's_order": {"agree": 1, "disagree": 0}, "mean_difference": 12.2, "mean_absolute_difference_as_percent_of_the_mean_size": 5.0, "mean_absolute_difference_in_changes_between_members_as_percent_of_their_mean_size": 15.9}}}, {"quantity": "the length of the bond that breaks, in Å", "methods_and_checks": ["Relaxed in PBE0-D3(BJ), in the DFT code. On 33 measured gas-phase bond lengths, PBE0-D3(BJ) is off by a mean of 0.009 Å (0.5%), and passes the marks that were set beforehand."], "members": [{"member": "V(O)H3", "PBE0-D3(BJ)": 1.628}, {"member": "Nb(O)H3", "PBE0-D3(BJ)": 1.772}]}]}